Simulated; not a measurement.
{"material": "amorphous C₆₅B₂₉N₆ at 2.743 g/cm³", "nominal_atomic_percent": {"B": 29.0, "C": 65.0, "N": 6.0}, "how_its_cells_were_made": "Learned potentials (NEPs) cooled 6 melts of about 100 atoms (starting temperature 4000 to 4500 K) at 8.9 to 39 K/ps, at the stated density. Of several coolings of each, the amorphous one of lowest energy was annealed by the learned potential PET-MAD. The amorphous ones were 6 from NEP89. VASP, in r²SCAN+rVV10 without spin, then relaxed each glass's atoms at 0 K. Springs hindered gas molecules from forming while it was hot. The density is an input. So fast a quench leaves far more dangling bonds than a real film has, and the composition may really crystallise or unmix.", "cell": "Number 3 of 6. One cell's values scatter about the glass's.", "atoms_in_the_cell": {"B": 28, "C": 63, "N": 6}, "structure": {"method": "A learned potential's quench, last relaxed in r²SCAN+rVV10 by our DFT code.", "cubic_cell_side_angstrom": 8.846, "positions_angstrom": {"B": [[5.43, 5.14, 6.42], [1.2, 7.44, 3.15], [1.9, 8.51, 0.88], [7.19, 6.12, 1.61], [5.26, 4.16, 3.82], [3.9, 5.5, 1.95], [5.23, 6.06, 8.7], [8.61, 1.08, 8.8], [5.11, 2.51, 4.44], [0.39, 7.8, 1.67], [8.52, 6.13, 8.43], [8.49, 6.26, 3.9], [2.74, 5.58, 0.36], [0.93, 6.92, 7.57], [6.36, 6.52, 4.39], [6.76, 1.8, 0.52], [1.69, 8.22, 5.4], [0.46, 5.23, 1.82], [4.4, 2.17, 8.65], [5.85, 2.29, 6.91], [8.4, 7.77, 3.17], [1.76, 5.63, 3.09], [4.03, 2.92, 3.08], [3.1, 1.44, 1.37], [1.78, 0.96, 3.33], [6.97, 8.42, 2.58], [5.81, 1.43, 2.17], [0.75, 3.64, 3.97]], "C": [[5.74, 8.43, 0.14], [4.54, 2.15, 5.96], [7.64, 0.26, 3.83], [8.17, 1.64, 3.46], [7.0, 6.81, 2.98], [3.82, 0.89, 5.85], [8.59, 2.54, 4.63], [7.59, 8.7, 5.19], [4.0, 6.36, 4.33], [4.02, 6.79, 2.9], [8.2, 0.56, 6.25], [2.99, 5.62, 6.68], [2.61, 5.77, 4.28], [1.64, 1.81, 6.07], [5.21, 5.45, 4.69], [3.95, 7.41, 5.38], [7.47, 3.48, 5.11], [4.38, 0.18, 3.64], [2.26, 3.07, 5.92], [6.4, 0.31, 1.27], [2.64, 2.18, 2.77], [6.51, 3.34, 4.04], [4.02, 4.53, 6.51], [0.17, 1.81, 5.95], [7.88, 0.27, 7.62], [7.99, 4.9, 5.92], [6.67, 2.85, 1.64], [5.83, 4.04, 1.45], [1.28, 2.89, 2.54], [0.53, 1.49, 2.5], [6.88, 4.61, 6.92], [3.51, 8.75, 1.31], [3.99, 8.12, 2.6], [2.02, 7.8, 8.34], [5.27, 6.49, 7.19], [3.6, 3.26, 6.18], [6.69, 8.3, 7.84], [7.28, 5.16, 8.24], [3.84, 6.96, 6.79], [2.06, 5.1, 1.63], [0.72, 3.6, 0.06], [1.18, 3.85, 1.39], [6.36, 7.39, 6.87], [4.28, 8.66, 5.01], [8.34, 6.31, 5.44], [7.05, 7.35, 5.56], [8.83, 2.53, 8.37], [0.95, 4.6, 7.84], [0.96, 6.81, 5.97], [4.68, 4.17, 2.22], [1.4, 4.16, 5.49], [0.31, 4.17, 6.56], [6.44, 5.17, 0.61], [0.54, 0.54, 1.21], [2.42, 0.67, 6.07], [7.09, 3.11, 6.53], [4.9, 1.45, 3.33], [1.98, 5.6, 5.57], [4.3, 8.36, 0.08], [8.51, 2.84, 6.95], [3.36, 7.87, 7.91], [2.13, 5.37, 7.87], [7.08, 2.57, 2.96]], "N": [[5.72, 2.08, 8.3], [0.29, 5.07, 3.32], [8.58, 6.41, 1.08], [1.69, 8.53, 4.0], [3.18, 2.28, 0.22], [4.07, 5.86, 0.55]]}}, "density": {"method": "It's an input.", "g_per_cm3": 2.74}, "pressure": {"method": "The static pressure at that density, in r²SCAN+rVV10 by our DFT code.", "known_error": "It was within 1.5 GPa of VASP's in 19 films. It depends on the quench, and isn't a prediction of a deposited film's stress.", "gpa": 6.9}, "thermal_conductivity": {"method": "Calculated by the harmonic theory of Allen and Feldman, in r²SCAN+rVV10 without spin, by our plane-wave PAW DFT code. That relaxed the cell's atoms again at its volume, to 0.003 eV/Å, and found its force constants by perturbation theory, at 500 eV and the k-point (¼, ¼, ¼). They were interpolated to 4×4×4 wavevectors. The long-ranged forces of the Born charges are left out in this cell, where the filled and empty levels at that k-point, which may be a defect's, lie within 0.5 eV, and the levels there are smeared by 0.05 eV. A mode's diffusivity sums its couplings to the others by the heat flux, and we gave that sum's delta function a Gaussian's standard deviation of 2.7 meV, which is four spacings of the lower half of the modes. The modes have Bose–Einstein statistics, and the structure is frozen at every temperature. Anharmonicity, the long free paths of sound waves, any electrons' heat and a film's interfaces are left out.", "known_error": "It failed its check, and can read far too low. For 17 films of silicon nitride, silicon and carbon at room temperature, it gave a median 0.7 of the measured value, and 0.4 to 1.0 for eight in ten. It told them apart no better than one constant does. Hydrogenated silicon came out at a third of the measured value, and a bulk diamond-like carbon at under a tenth. Three carbon films read 0.8 to 1.5 at room temperature, and 0.4 to 0.9 at 100 K.", "cautions": ["Some of these results are doubtful; see the notes after them."], "at_300_k_w_per_m_k": 1.91, "along_x_y_and_z_at_300_k_w_per_m_k": [1.7, 1.87, 2.15], "by_temperature_w_per_m_k": {"100 K": 0.438, "150 K": 0.831, "200 K": 1.23, "250 K": 1.6, "300 K": 1.91, "400 K": 2.37, "500 K": 2.67, "600 K": 2.87}, "notes_on_the_results": {"cautions": ["In this cell, halving or doubling the Gaussian changes the value at 100 K by 33%."]}}, "run_times": ["r²SCAN+rVV10 relaxation, perturbation theory and Allen–Feldman sums in our DFT code (97 atoms): 267 s on 16 vCPUs (AMD EPYC)."]}